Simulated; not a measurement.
{"material": "amorphous Al₀.₅Ti₀.₅O₁.₂₇N₀.₃₂ on GaN", "family": "amorphous insulators on GaN and silicon carbide", "design": {"channel": "GaN", "host": "Ti", "guest": "Al", "share": 0.5, "nitrogen": 0.2}, "what": "one periodic stack of amorphous Al₀.₅Ti₀.₅O₁.₂₇N₀.₃₂ and GaN(0001), with two interfaces", "formula": "Al23Ga120Ti23H18N137O64", "method": "Quenched from the melt with the learned potential PET-MAD, and partly relaxed in r²SCAN with the channel's inner planes held. The barriers use this stack's line-up, HSE06 edges for the channel, and dielectric-dependent PBE0 edges for the vibrating glass. The channel is two mirrored halves, whose backs are capped with hydrogen and face each other across a gap.", "check_against_measurements": {"summary": "Barriers for holes were compared with 18 photoemission values from three groups, mostly of simple oxides on GaN. A change of insulator within one group's values was 0.63 eV off, against 1.03 eV for predicting no change, but among the metal oxides alone it was hardly better than predicting no change. Barriers for electrons failed the same check (1.6 eV off, no better than no change), and oxynitrides, the interface's own dipole and the other properties are unchecked.", "properties": {"barrier for holes": {"bar": "missed, with an error in a change of 0.63 eV, where 0.5 was allowed and predicting no change gives 1.03", "least_change_taken_as_resolved": "0.65 eV"}}, "failed": {"barrier for electrons": "an error in a change of 1.63 eV, against a bar of 0.50 and 1.60 for predicting no change"}}, "known_limit": "Against 12 measured cases on GaN and SiC, ten of this method's conduction edges were within about 0.8 eV, as often high as low. MgO's was about 3 eV too low, and that of an oxide of Al and Ti 1.5 eV too high. So a change in the barrier for electrons between insulators was no better than predicting none.", "caveats": ["By our own rule, a cell is partly crystallised if its cations' strongest Bragg peak is over half a perfect crystal's. Glassy ones have 0.15 to 0.4 of it, and some lie between.", "The hybrid's gaps of these glasses can miss those of real films by about 2 eV either way. Silica's is 9.9 eV against a measured 8.9 (Afanas'ev and Stesmans, 2000), and MgO's barriers on GaN are 2.3 eV for holes and 0.1 for electrons, against a measured 1.2 and 2.8 (Supardan and colleagues, 2019)."], "why_null": "On GaN, this method put the conduction edge about 3 eV too low for MgO, and 1.5 eV too high for an oxide of Al and Ti, so it gives no barrier for electrons for insulators like those.", "against_photoemission": "This very pair wasn't compared. In the check's Al₀.₆₄Ti₀.₃₆O₁.₆₈ on GaN, the insulator's conduction edge over the channel's valence edge is 1.55 eV above one group's measured value, and the barrier for holes is 0.66 eV above one group's measured value. Nitrogen moves the valence edge, and this design may miss by another amount.", "quench_ps": 13.8, "partly_crystallised": false, "strongest_bragg_peak_of_the_cations": 0.269, "barriers_ev": {"electrons": null, "holes": 0.977}, "r2scan_gap_at_one_k_point_ev": 1.383, "largest_force_left_ev_angstrom": 0.078, "structure_from_learned_potential": {"lattice_angstrom": [[9.567, 5.524, 0.0], [-9.567, 5.524, 0.0], [0.0, 0.0, 45.577]], "sites_fractional": [["Ga", 0.0053, 0.5093, 0.6176], ["Ga", 0.1736, 0.8362, 0.6135], ["Ga", 0.003, 0.0054, 0.6136], ["Ga", 0.169, 0.3392, 0.6158], ["Ga", 0.3362, 0.6695, 0.6142], ["Ga", 0.3372, 0.1678, 0.6135], ["Ga", 0.5019, 0.4983, 0.6145], ["Ga", 0.6658, 0.8336, 0.6165], ["Ga", 0.5031, 0.0036, 0.6175], ["Ga", 0.6716, 0.3388, 0.6172], ["Ga", 0.8374, 0.6716, 0.6176], ["Ga", 0.8367, 0.1726, 0.6165], ["N", 0.1713, 0.6689, 0.6], ["N", 0.3401, 0.0034, 0.6001], ["N", 0.1701, 0.1726, 0.6013], ["N", 0.3363, 0.5019, 0.6015], ["N", 0.5027, 0.8375, 0.6019], ["N", 0.5052, 0.3349, 0.6007], ["N", 0.6692, 0.6693, 0.602], ["N", 0.832, 0.002, 0.6022], ["N", 0.6697, 0.1707, 0.6024], ["N", 0.8347, 0.5047, 0.602], ["N", 0.0037, 0.8371, 0.6021], ["N", 0.0021, 0.3387, 0.6021], ["Ga", 0.1666, 0.666, 0.5582], ["Ga", 0.3349, 0.0003, 0.5581], ["Ga", 0.1675, 0.168, 0.5584], ["Ga", 0.3336, 0.5, 0.5586], ["Ga", 0.5004, 0.8344, 0.559], ["Ga", 0.5016, 0.3337, 0.5584], ["Ga", 0.6675, 0.6672, 0.5591], ["Ga", 0.8322, 0.0002, 0.5589], ["Ga", 0.6667, 0.1673, 0.5594], ["Ga", 0.8334, 0.5004, 0.5594], ["Ga", 0.9999, 0.8328, 0.5588], ["Ga", 0.0, 0.3345, 0.5592], ["N", 0.0, 0.5, 0.5446], ["N", 0.1667, 0.8333, 0.5446], ["N", 0.0, 0.0, 0.5446], ["N", 0.1667, 0.3333, 0.5446], ["N", 0.3333, 0.6667, 0.5446], ["N", 0.3333, 0.1667, 0.5446], ["N", 0.5, 0.5, 0.5446], ["N", 0.6667, 0.8333, 0.5446], ["N", 0.5, 0.0, 0.5446], ["N", 0.6667, 0.3333, 0.5446], ["N", 0.8333, 0.6667, 0.5446], ["N", 0.8333, 0.1667, 0.5446], ["Ga", 0.0, 0.5, 0.5016], ["Ga", 0.1667, 0.8333, 0.5016], ["Ga", 0.0, 0.0, 0.5016], ["Ga", 0.1667, 0.3333, 0.5016], ["Ga", 0.3333, 0.6667, 0.5016], ["Ga", 0.3333, 0.1667, 0.5016], ["Ga", 0.5, 0.5, 0.5016], ["Ga", 0.6667, 0.8333, 0.5016], ["Ga", 0.5, 0.0, 0.5016], ["Ga", 0.6667, 0.3333, 0.5016], ["Ga", 0.8333, 0.6667, 0.5016], ["Ga", 0.8333, 0.1667, 0.5016], ["N", 0.1667, 0.6667, 0.4876], ["N", 0.3333, 1.0, 0.4876], ["N", 0.1667, 0.1667, 0.4876], ["N", 0.3333, 0.5, 0.4876], ["N", 0.5, 0.8333, 0.4876], ["N", 0.5, 0.3333, 0.4876], ["N", 0.6667, 0.6667, 0.4876], ["N", 0.8333, 1.0, 0.4876], ["N", 0.6667, 0.1667, 0.4876], ["N", 0.8333, 0.5, 0.4876], ["N", 0.0, 0.8333, 0.4876], ["N", 1.0, 0.3333, 0.4876], ["Ga", 0.1667, 0.6667, 0.4447], ["Ga", 0.3333, 1.0, 0.4447], ["Ga", 0.1667, 0.1667, 0.4447], ["Ga", 0.3333, 0.5, 0.4447], ["Ga", 0.5, 0.8333, 0.4447], ["Ga", 0.5, 0.3333, 0.4447], ["Ga", 0.6667, 0.6667, 0.4447], ["Ga", 0.8333, 1.0, 0.4447], ["Ga", 0.6667, 0.1667, 0.4447], ["Ga", 0.8333, 0.5, 0.4447], ["Ga", 0.0, 0.8333, 0.4447], ["Ga", 1.0, 0.3333, 0.4447], ["N", 0.0, 0.5, 0.4306], ["N", 0.1667, 0.8333, 0.4306], ["N", 0.0, 0.0, 0.4306], ["N", 0.1667, 0.3333, 0.4306], ["N", 0.3333, 0.6667, 0.4306], ["N", 0.3333, 0.1667, 0.4306], ["N", 0.5, 0.5, 0.4306], ["N", 0.6667, 0.8333, 0.4306], ["N", 0.5, 0.0, 0.4306], ["N", 0.6667, 0.3333, 0.4306], ["N", 0.8333, 0.6667, 0.4306], ["N", 0.8333, 0.1667, 0.4306], ["Ga", 0.0, 0.5, 0.3877], ["Ga", 0.1667, 0.8333, 0.3877], ["Ga", 0.0, 0.0, 0.3877], ["Ga", 0.1667, 0.3333, 0.3877], ["Ga", 0.3333, 0.6667, 0.3877], ["Ga", 0.3333, 0.1667, 0.3877], ["Ga", 0.5, 0.5, 0.3877], ["Ga", 0.6667, 0.8333, 0.3877], ["Ga", 0.5, 0.0, 0.3877], ["Ga", 0.6667, 0.3333, 0.3877], ["Ga", 0.8333, 0.6667, 0.3877], ["Ga", 0.8333, 0.1667, 0.3877], ["N", 0.1667, 0.6667, 0.3736], ["N", 0.3333, 1.0, 0.3736], ["N", 0.1667, 0.1667, 0.3736], ["N", 0.3333, 0.5, 0.3736], ["N", 0.5, 0.8333, 0.3736], ["N", 0.5, 0.3333, 0.3736], ["N", 0.6667, 0.6667, 0.3736], ["N", 0.8333, 1.0, 0.3736], ["N", 0.6667, 0.1667, 0.3736], ["N", 0.8333, 0.5, 0.3736], ["N", 0.0, 0.8333, 0.3736], ["N", 1.0, 0.3333, 0.3736], ["H", 0.3333, 1.0, 0.3512], ["H", 0.1667, 0.1667, 0.3512], ["H", 0.3333, 0.5, 0.3512], ["H", 0.5, 0.8333, 0.3512], ["H", 0.6667, 0.6667, 0.3512], ["H", 0.6667, 0.1667, 0.3512], ["H", 0.8333, 0.5, 0.3512], ["H", 0.0, 0.8333, 0.3512], ["H", 1.0, 0.3333, 0.3512], ["Ga", 0.0058, 0.499, 0.002], ["Ga", 0.165, 0.8306, 0.9983], ["Ga", 0.0008, 0.9986, 0.9992], ["Ga", 0.1654, 0.3351, 0.0034], ["Ga", 0.336, 0.6707, 0.0009], ["Ga", 0.333, 0.1647, 0.9987], ["Ga", 0.4962, 0.4945, 0.9999], ["Ga", 0.6691, 0.8302, 0.0013], ["Ga", 0.498, 0.9991, 0.9992], ["Ga", 0.6705, 0.3349, 0.9993], ["Ga", 0.8391, 0.6664, 0.0006], ["Ga", 0.8247, 0.1601, 0.9987], ["N", 0.1685, 0.6684, 0.0152], ["N", 0.3319, 0.9985, 0.0132], ["N", 0.1668, 0.1659, 0.0137], ["N", 0.3343, 0.502, 0.0148], ["N", 0.5046, 0.8359, 0.0137], ["N", 0.4998, 0.3295, 0.0133], ["N", 0.6671, 0.6621, 0.0143], ["N", 0.8349, 0.9996, 0.0139], ["N", 0.6633, 0.1641, 0.0137], ["N", 0.8382, 0.5007, 0.015], ["N", 0.0019, 0.8354, 0.0143], ["N", 0.9923, 0.3254, 0.0144], ["Ga", 0.1669, 0.6676, 0.0573], ["Ga", 0.333, 0.9997, 0.0562], ["Ga", 0.1668, 0.1656, 0.0568], ["Ga", 0.3344, 0.5011, 0.0574], ["Ga", 0.5008, 0.8341, 0.0569], ["Ga", 0.5001, 0.3326, 0.0564], ["Ga", 0.667, 0.6658, 0.0569], ["Ga", 0.8342, 0.0005, 0.0568], ["Ga", 0.6663, 0.1664, 0.0565], ["Ga", 0.8337, 0.5002, 0.0572], ["Ga", 0.0006, 0.8336, 0.0568], ["Ga", 0.9979, 0.3318, 0.0573], ["N", 0.0, 0.5, 0.071], ["N", 0.1667, 0.8333, 0.071], ["N", 0.0, 0.0, 0.071], ["N", 0.1667, 0.3333, 0.071], ["N", 0.3333, 0.6667, 0.071], ["N", 0.3333, 0.1667, 0.071], ["N", 0.5, 0.5, 0.071], ["N", 0.6667, 0.8333, 0.071], ["N", 0.5, 0.0, 0.071], ["N", 0.6667, 0.3333, 0.071], ["N", 0.8333, 0.6667, 0.071], ["N", 0.8333, 0.1667, 0.071], ["Ga", 0.0, 0.5, 0.114], ["Ga", 0.1667, 0.8333, 0.114], ["Ga", 0.0, 0.0, 0.114], ["Ga", 0.1667, 0.3333, 0.114], ["Ga", 0.3333, 0.6667, 0.114], ["Ga", 0.3333, 0.1667, 0.114], ["Ga", 0.5, 0.5, 0.114], ["Ga", 0.6667, 0.8333, 0.114], ["Ga", 0.5, 0.0, 0.114], ["Ga", 0.6667, 0.3333, 0.114], ["Ga", 0.8333, 0.6667, 0.114], ["Ga", 0.8333, 0.1667, 0.114], ["N", 0.1667, 0.6667, 0.128], ["N", 0.3333, 1.0, 0.128], ["N", 0.1667, 0.1667, 0.128], ["N", 0.3333, 0.5, 0.128], ["N", 0.5, 0.8333, 0.128], ["N", 0.5, 0.3333, 0.128], ["N", 0.6667, 0.6667, 0.128], ["N", 0.8333, 1.0, 0.128], ["N", 0.6667, 0.1667, 0.128], ["N", 0.8333, 0.5, 0.128], ["N", 0.0, 0.8333, 0.128], ["N", 1.0, 0.3333, 0.128], ["Ga", 0.1667, 0.6667, 0.171], ["Ga", 0.3333, 1.0, 0.171], ["Ga", 0.1667, 0.1667, 0.171], ["Ga", 0.3333, 0.5, 0.171], ["Ga", 0.5, 0.8333, 0.171], ["Ga", 0.5, 0.3333, 0.171], ["Ga", 0.6667, 0.6667, 0.171], ["Ga", 0.8333, 1.0, 0.171], ["Ga", 0.6667, 0.1667, 0.171], ["Ga", 0.8333, 0.5, 0.171], ["Ga", 0.0, 0.8333, 0.171], ["Ga", 1.0, 0.3333, 0.171], ["N", 0.0, 0.5, 0.185], ["N", 0.1667, 0.8333, 0.185], ["N", 0.0, 0.0, 0.185], ["N", 0.1667, 0.3333, 0.185], ["N", 0.3333, 0.6667, 0.185], ["N", 0.3333, 0.1667, 0.185], ["N", 0.5, 0.5, 0.185], ["N", 0.6667, 0.8333, 0.185], ["N", 0.5, 0.0, 0.185], ["N", 0.6667, 0.3333, 0.185], ["N", 0.8333, 0.6667, 0.185], ["N", 0.8333, 0.1667, 0.185], ["Ga", 0.0, 0.5, 0.2279], ["Ga", 0.1667, 0.8333, 0.2279], ["Ga", 0.0, 0.0, 0.2279], ["Ga", 0.1667, 0.3333, 0.2279], ["Ga", 0.3333, 0.6667, 0.2279], ["Ga", 0.3333, 0.1667, 0.2279], ["Ga", 0.5, 0.5, 0.2279], ["Ga", 0.6667, 0.8333, 0.2279], ["Ga", 0.5, 0.0, 0.2279], ["Ga", 0.6667, 0.3333, 0.2279], ["Ga", 0.8333, 0.6667, 0.2279], ["Ga", 0.8333, 0.1667, 0.2279], ["N", 0.1667, 0.6667, 0.242], ["N", 0.3333, 1.0, 0.242], ["N", 0.1667, 0.1667, 0.242], ["N", 0.3333, 0.5, 0.242], ["N", 0.5, 0.8333, 0.242], ["N", 0.5, 0.3333, 0.242], ["N", 0.6667, 0.6667, 0.242], ["N", 0.8333, 1.0, 0.242], ["N", 0.6667, 0.1667, 0.242], ["N", 0.8333, 0.5, 0.242], ["N", 0.0, 0.8333, 0.242], ["N", 1.0, 0.3333, 0.242], ["H", 0.3333, 1.0, 0.2644], ["H", 0.1667, 0.1667, 0.2644], ["H", 0.3333, 0.5, 0.2644], ["H", 0.5, 0.8333, 0.2644], ["H", 0.6667, 0.6667, 0.2644], ["H", 0.6667, 0.1667, 0.2644], ["H", 0.8333, 0.5, 0.2644], ["H", 0.0, 0.8333, 0.2644], ["H", 1.0, 0.3333, 0.2644], ["O", 0.9103, 0.5281, 0.7103], ["O", 0.0072, 0.4792, 0.7538], ["O", 0.7174, 0.3523, 0.9611], ["O", 0.5525, 0.6087, 0.7574], ["O", 0.286, 0.4739, 0.9169], ["O", 0.2598, 0.9284, 0.8001], ["Ti", 0.4021, 0.3825, 0.7892], ["Ti", 0.6103, 0.8722, 0.8798], ["O", 0.6273, 0.6284, 0.9124], ["Al", 0.1706, 0.278, 0.7332], ["Al", 0.3274, 0.0758, 0.8228], ["O", 0.1961, 0.1409, 0.7419], ["Al", 0.7314, 0.7145, 0.7501], ["O", 0.6244, 0.9849, 0.8518], ["O", 0.6245, 0.0179, 0.7883], ["N", 0.0159, 0.5564, 0.6568], ["Ti", 0.1758, 0.3301, 0.8869], ["O", 0.6568, 0.1836, 0.905], ["O", 0.5895, 0.4716, 0.7028], ["O", 0.311, 0.1744, 0.9582], ["Al", 0.362, 0.1628, 0.7372], ["N", 0.8635, 0.4964, 0.8036], ["O", 0.5268, 0.3242, 0.9102], ["Al", 0.496, 0.3184, 0.6742], ["N", 0.8473, 0.1857, 0.6597], ["O", 0.6172, 0.9321, 0.7138], ["N", 0.6202, 0.7229, 0.8594], ["O", 0.8564, 0.1841, 0.7624], ["N", 0.3891, 0.428, 0.871], ["Ti", 0.818, 0.046, 0.787], ["N", 0.1573, 0.8349, 0.9568], ["Ti", 0.9137, 0.3698, 0.7881], ["O", 0.3208, 0.9907, 0.9116], ["O", 0.6961, 0.1996, 0.7162], ["O", 0.3317, 0.8412, 0.697], ["Al", 0.1904, 0.6898, 0.6723], ["O", 0.1712, 0.0194, 0.8465], ["Ti", 0.6523, 0.657, 0.6775], ["O", 0.2646, 0.2286, 0.909], ["N", 0.8285, 0.683, 0.6605], ["O", 0.6353, 0.7997, 0.6575], ["Ti", 0.1429, 0.1928, 0.9425], ["O", 0.8337, 0.3761, 0.8594], ["Al", 0.8526, 0.5263, 0.6726], ["Al", 0.2934, 0.5049, 0.6806], ["O", 0.164, 0.3473, 0.6575], ["O", 0.0751, 0.4246, 0.8768], ["N", 0.6975, 0.5144, 0.8667], ["Al", 0.9529, 0.6094, 0.7461], ["O", 0.2974, 0.7079, 0.7784], ["Ti", 0.9973, 0.1863, 0.6757], ["N", 0.6796, 0.3454, 0.661], ["Al", 0.0232, 0.4492, 0.7151], ["O", 0.8882, 0.7554, 0.8442], ["Al", 0.9748, 0.323, 0.8445], ["Al", 0.77, 0.9287, 0.7213], ["O", 0.7784, 0.8934, 0.7603], ["Al", 0.6745, 0.6504, 0.9497], ["Ti", 0.7123, 0.365, 0.8896], ["Ti", 0.2741, 0.8548, 0.7673], ["O", 0.6818, 0.2915, 0.7711], ["O", 0.2999, 0.3753, 0.706], ["Al", 0.0475, 0.5602, 0.8901], ["O", 0.4818, 0.9921, 0.9578], ["Al", 0.3755, 0.1627, 0.9221], ["O", 0.7768, 0.0956, 0.9586], ["Ti", 0.2392, 0.5288, 0.7901], ["O", 0.2227, 0.8504, 0.6522], ["Al", 0.1936, 0.5298, 0.9432], ["Ti", 0.6813, 0.1789, 0.676], ["Ti", 0.0502, 0.8372, 0.8661], ["Ti", 0.2976, 0.8391, 0.9342], ["Al", 0.998, 0.8303, 0.941], ["N", 0.8464, 0.6617, 0.9579], ["O", 0.1799, 0.6497, 0.9158], ["O", 0.7956, 0.6014, 0.7593], ["Ti", 0.4504, 0.4528, 0.9094], ["O", 0.9304, 0.0335, 0.7042], ["O", 0.103, 0.7699, 0.751], ["N", 0.0495, 0.6684, 0.8601], ["N", 0.0725, 0.4273, 0.8107], ["Ti", 0.9555, 0.8859, 0.6838], ["O", 0.331, 0.6619, 0.6557], ["Al", 0.6991, 0.4531, 0.7844], ["N", 0.7697, 0.7657, 0.7106], ["O", 0.7498, 0.9715, 0.9085], ["Ti", 0.4709, 0.4961, 0.7258], ["N", 0.5305, 0.0103, 0.66], ["O", 0.4682, 0.6316, 0.6986], ["O", 0.4974, 0.4735, 0.655], ["O", 0.4593, 0.3366, 0.7532], ["O", 0.8229, 0.2034, 0.8199], ["O", 0.4252, 0.0473, 0.752], ["O", 0.124, 0.9288, 0.6932], ["O", 0.2855, 0.2091, 0.8091], ["Ti", 0.5219, 0.5358, 0.8432], ["O", 0.4906, 0.8777, 0.9081], ["Al", 0.8273, 0.9785, 0.9432], ["O", 0.2529, 0.4092, 0.762], ["Ti", 0.6219, 0.0426, 0.9288], ["N", 0.998, 0.0006, 0.9555], ["O", 0.9991, 0.0264, 0.6543], ["O", 0.3216, 0.6816, 0.9613], ["O", 0.0206, 0.499, 0.9608], ["O", 0.0399, 0.2141, 0.9138], ["Al", 0.1149, 0.1278, 0.8274], ["Al", 0.6295, 0.0962, 0.824], ["Al", 0.8654, 0.5016, 0.9491], ["O", 0.1864, 0.562, 0.7004], ["O", 0.4211, 0.1646, 0.7013], ["O", 0.5133, 0.5092, 0.96], ["O", 0.3579, 0.1624, 0.6531], ["O", 0.6999, 0.8174, 0.9606], ["N", 0.5677, 0.4535, 0.8086], ["N", 0.9496, 0.8166, 0.9007], ["Al", 0.3096, 0.002, 0.6774], ["O", 0.9672, 0.0573, 0.8051], ["O", 0.5015, 0.139, 0.83], ["Ti", 0.4917, 0.8463, 0.6837], ["O", 0.1617, 0.3497, 0.9628], ["Ti", 0.8718, 0.5638, 0.8415], ["Ti", 0.7601, 0.6993, 0.8796], ["Ti", 0.6292, 0.1305, 0.7529], ["O", 0.0331, 0.2916, 0.7133], ["O", 0.0799, 0.2328, 0.8511], ["O", 0.3727, 0.5165, 0.8132], ["O", 0.8776, 0.4857, 0.9105]]}, "structure_after_r2scan": {"lattice_angstrom": [[9.567, 5.524, 0.0], [-9.567, 5.524, 0.0], [0.0, 0.0, 45.577]], "sites_fractional": [["Ga", 0.9991, 0.5066, 0.6183], ["Ga", 0.168, 0.8356, 0.6129], ["Ga", 0.9986, 0.0039, 0.6142], ["Ga", 0.1659, 0.3385, 0.6167], ["Ga", 0.3306, 0.6678, 0.6146], ["Ga", 0.3331, 0.165, 0.6138], ["Ga", 0.4988, 0.4956, 0.6143], ["Ga", 0.6599, 0.83, 0.616], ["Ga", 0.5003, 0.0025, 0.6162], ["Ga", 0.666, 0.3352, 0.6177], ["Ga", 0.8317, 0.6709, 0.6177], ["Ga", 0.8327, 0.1703, 0.616], ["N", 0.1657, 0.667, 0.6004], ["N", 0.336, 0.0013, 0.6], ["N", 0.1667, 0.1715, 0.602], ["N", 0.3331, 0.5011, 0.6021], ["N", 0.4974, 0.8344, 0.6016], ["N", 0.5006, 0.3314, 0.6008], ["N", 0.6645, 0.6668, 0.6016], ["N", 0.8275, 0.9993, 0.6022], ["N", 0.667, 0.1701, 0.6019], ["N", 0.8296, 0.5028, 0.6024], ["N", 0.9981, 0.836, 0.6019], ["N", 0.9997, 0.3376, 0.6023], ["Ga", 0.1659, 0.6658, 0.5584], ["Ga", 0.3345, 0.0002, 0.558], ["Ga", 0.167, 0.168, 0.5588], ["Ga", 0.333, 0.4999, 0.5588], ["Ga", 0.4997, 0.8338, 0.5588], ["Ga", 0.5012, 0.3331, 0.5585], ["Ga", 0.6671, 0.6669, 0.5589], ["Ga", 0.8317, 0.9999, 0.5589], ["Ga", 0.6667, 0.1677, 0.5591], ["Ga", 0.8327, 0.5002, 0.5597], ["Ga", 0.9989, 0.8328, 0.5587], ["Ga", 0.0, 0.3346, 0.5594], ["N", 0.0, 0.5, 0.5446], ["N", 0.1667, 0.8333, 0.5446], ["N", 0.0, 0.0, 0.5446], ["N", 0.1667, 0.3333, 0.5446], ["N", 0.3333, 0.6667, 0.5446], ["N", 0.3333, 0.1667, 0.5446], ["N", 0.5, 0.5, 0.5446], ["N", 0.6667, 0.8333, 0.5446], ["N", 0.5, 0.0, 0.5446], ["N", 0.6667, 0.3333, 0.5446], ["N", 0.8333, 0.6667, 0.5446], ["N", 0.8333, 0.1667, 0.5446], ["Ga", 0.0, 0.5, 0.5016], ["Ga", 0.1667, 0.8333, 0.5016], ["Ga", 0.0, 0.0, 0.5016], ["Ga", 0.1667, 0.3333, 0.5016], ["Ga", 0.3333, 0.6667, 0.5016], ["Ga", 0.3333, 0.1667, 0.5016], ["Ga", 0.5, 0.5, 0.5016], ["Ga", 0.6667, 0.8333, 0.5016], ["Ga", 0.5, 0.0, 0.5016], ["Ga", 0.6667, 0.3333, 0.5016], ["Ga", 0.8333, 0.6667, 0.5016], ["Ga", 0.8333, 0.1667, 0.5016], ["N", 0.1667, 0.6667, 0.4876], ["N", 0.3333, 1.0, 0.4876], ["N", 0.1667, 0.1667, 0.4876], ["N", 0.3333, 0.5, 0.4876], ["N", 0.5, 0.8333, 0.4876], ["N", 0.5, 0.3333, 0.4876], ["N", 0.6667, 0.6667, 0.4876], ["N", 0.8333, 1.0, 0.4876], ["N", 0.6667, 0.1667, 0.4876], ["N", 0.8333, 0.5, 0.4876], ["N", 0.0, 0.8333, 0.4876], ["N", 1.0, 0.3333, 0.4876], ["Ga", 0.1667, 0.6667, 0.4447], ["Ga", 0.3333, 1.0, 0.4447], ["Ga", 0.1667, 0.1667, 0.4447], ["Ga", 0.3333, 0.5, 0.4447], ["Ga", 0.5, 0.8333, 0.4447], ["Ga", 0.5, 0.3333, 0.4447], ["Ga", 0.6667, 0.6667, 0.4447], ["Ga", 0.8333, 1.0, 0.4447], ["Ga", 0.6667, 0.1667, 0.4447], ["Ga", 0.8333, 0.5, 0.4447], ["Ga", 0.0, 0.8333, 0.4447], ["Ga", 1.0, 0.3333, 0.4447], ["N", 0.0, 0.5, 0.4306], ["N", 0.1667, 0.8333, 0.4306], ["N", 0.0, 0.0, 0.4306], ["N", 0.1667, 0.3333, 0.4306], ["N", 0.3333, 0.6667, 0.4306], ["N", 0.3333, 0.1667, 0.4306], ["N", 0.5, 0.5, 0.4306], ["N", 0.6667, 0.8333, 0.4306], ["N", 0.5, 0.0, 0.4306], ["N", 0.6667, 0.3333, 0.4306], ["N", 0.8333, 0.6667, 0.4306], ["N", 0.8333, 0.1667, 0.4306], ["Ga", 0.0, 0.5, 0.3877], ["Ga", 0.1667, 0.8333, 0.3877], ["Ga", 0.0, 0.0, 0.3877], ["Ga", 0.1667, 0.3333, 0.3877], ["Ga", 0.3333, 0.6667, 0.3877], ["Ga", 0.3333, 0.1667, 0.3877], ["Ga", 0.5, 0.5, 0.3877], ["Ga", 0.6667, 0.8333, 0.3877], ["Ga", 0.5, 0.0, 0.3877], ["Ga", 0.6667, 0.3333, 0.3877], ["Ga", 0.8333, 0.6667, 0.3877], ["Ga", 0.8333, 0.1667, 0.3877], ["N", 0.1667, 0.6667, 0.3736], ["N", 0.3333, 1.0, 0.3736], ["N", 0.1667, 0.1667, 0.3736], ["N", 0.3333, 0.5, 0.3736], ["N", 0.5, 0.8333, 0.3736], ["N", 0.5, 0.3333, 0.3736], ["N", 0.6667, 0.6667, 0.3736], ["N", 0.8333, 1.0, 0.3736], ["N", 0.6667, 0.1667, 0.3736], ["N", 0.8333, 0.5, 0.3736], ["N", 0.0, 0.8333, 0.3736], ["N", 1.0, 0.3333, 0.3736], ["H", 0.3333, 1.0, 0.3512], ["H", 0.1667, 0.1667, 0.3512], ["H", 0.3333, 0.5, 0.3512], ["H", 0.5, 0.8333, 0.3512], ["H", 0.6667, 0.6667, 0.3512], ["H", 0.6667, 0.1667, 0.3512], ["H", 0.8333, 0.5, 0.3512], ["H", 0.0, 0.8333, 0.3512], ["H", 1.0, 0.3333, 0.3512], ["Ga", 0.007, 0.4985, 0.0021], ["Ga", 0.166, 0.8304, 0.9985], ["Ga", 0.0016, 0.9986, 0.999], ["Ga", 0.1659, 0.3343, 0.0034], ["Ga", 0.3372, 0.6704, 0.001], ["Ga", 0.3341, 0.1647, 0.9988], ["Ga", 0.4968, 0.4944, 0.9999], ["Ga", 0.6707, 0.8303, 0.0006], ["Ga", 0.4991, 0.9982, 0.999], ["Ga", 0.6719, 0.3347, 0.9992], ["Ga", 0.8399, 0.6657, 0.0005], ["Ga", 0.8253, 0.1592, 0.9983], ["N", 0.1696, 0.6681, 0.0152], ["N", 0.3336, 0.9984, 0.0131], ["N", 0.1679, 0.1656, 0.0138], ["N", 0.3349, 0.5015, 0.0148], ["N", 0.5063, 0.8357, 0.0136], ["N", 0.5013, 0.3299, 0.0132], ["N", 0.668, 0.6623, 0.014], ["N", 0.8356, 0.9993, 0.0137], ["N", 0.6642, 0.1635, 0.0133], ["N", 0.8394, 0.5003, 0.015], ["N", 0.0027, 0.8352, 0.0142], ["N", 0.9929, 0.3247, 0.0143], ["Ga", 0.1669, 0.6676, 0.0573], ["Ga", 0.3333, 0.9997, 0.0563], ["Ga", 0.1668, 0.1656, 0.0568], ["Ga", 0.3344, 0.501, 0.0574], ["Ga", 0.5012, 0.8342, 0.0568], ["Ga", 0.5003, 0.3326, 0.0563], ["Ga", 0.667, 0.666, 0.0568], ["Ga", 0.8341, 0.0004, 0.0566], ["Ga", 0.6663, 0.1662, 0.0564], ["Ga", 0.8339, 0.5002, 0.0572], ["Ga", 0.0006, 0.8337, 0.0568], ["Ga", 0.9978, 0.3316, 0.0572], ["N", 0.0, 0.5, 0.071], ["N", 0.1667, 0.8333, 0.071], ["N", 0.0, 0.0, 0.071], ["N", 0.1667, 0.3333, 0.071], ["N", 0.3333, 0.6667, 0.071], ["N", 0.3333, 0.1667, 0.071], ["N", 0.5, 0.5, 0.071], ["N", 0.6667, 0.8333, 0.071], ["N", 0.5, 0.0, 0.071], ["N", 0.6667, 0.3333, 0.071], ["N", 0.8333, 0.6667, 0.071], ["N", 0.8333, 0.1667, 0.071], ["Ga", 0.0, 0.5, 0.114], ["Ga", 0.1667, 0.8333, 0.114], ["Ga", 0.0, 0.0, 0.114], ["Ga", 0.1667, 0.3333, 0.114], ["Ga", 0.3333, 0.6667, 0.114], ["Ga", 0.3333, 0.1667, 0.114], ["Ga", 0.5, 0.5, 0.114], ["Ga", 0.6667, 0.8333, 0.114], ["Ga", 0.5, 0.0, 0.114], ["Ga", 0.6667, 0.3333, 0.114], ["Ga", 0.8333, 0.6667, 0.114], ["Ga", 0.8333, 0.1667, 0.114], ["N", 0.1667, 0.6667, 0.128], ["N", 0.3333, 1.0, 0.128], ["N", 0.1667, 0.1667, 0.128], ["N", 0.3333, 0.5, 0.128], ["N", 0.5, 0.8333, 0.128], ["N", 0.5, 0.3333, 0.128], ["N", 0.6667, 0.6667, 0.128], ["N", 0.8333, 1.0, 0.128], ["N", 0.6667, 0.1667, 0.128], ["N", 0.8333, 0.5, 0.128], ["N", 0.0, 0.8333, 0.128], ["N", 1.0, 0.3333, 0.128], ["Ga", 0.1667, 0.6667, 0.171], ["Ga", 0.3333, 1.0, 0.171], ["Ga", 0.1667, 0.1667, 0.171], ["Ga", 0.3333, 0.5, 0.171], ["Ga", 0.5, 0.8333, 0.171], ["Ga", 0.5, 0.3333, 0.171], ["Ga", 0.6667, 0.6667, 0.171], ["Ga", 0.8333, 1.0, 0.171], ["Ga", 0.6667, 0.1667, 0.171], ["Ga", 0.8333, 0.5, 0.171], ["Ga", 0.0, 0.8333, 0.171], ["Ga", 1.0, 0.3333, 0.171], ["N", 0.0, 0.5, 0.185], ["N", 0.1667, 0.8333, 0.185], ["N", 0.0, 0.0, 0.185], ["N", 0.1667, 0.3333, 0.185], ["N", 0.3333, 0.6667, 0.185], ["N", 0.3333, 0.1667, 0.185], ["N", 0.5, 0.5, 0.185], ["N", 0.6667, 0.8333, 0.185], ["N", 0.5, 0.0, 0.185], ["N", 0.6667, 0.3333, 0.185], ["N", 0.8333, 0.6667, 0.185], ["N", 0.8333, 0.1667, 0.185], ["Ga", 0.0, 0.5, 0.2279], ["Ga", 0.1667, 0.8333, 0.2279], ["Ga", 0.0, 0.0, 0.2279], ["Ga", 0.1667, 0.3333, 0.2279], ["Ga", 0.3333, 0.6667, 0.2279], ["Ga", 0.3333, 0.1667, 0.2279], ["Ga", 0.5, 0.5, 0.2279], ["Ga", 0.6667, 0.8333, 0.2279], ["Ga", 0.5, 0.0, 0.2279], ["Ga", 0.6667, 0.3333, 0.2279], ["Ga", 0.8333, 0.6667, 0.2279], ["Ga", 0.8333, 0.1667, 0.2279], ["N", 0.1667, 0.6667, 0.242], ["N", 0.3333, 1.0, 0.242], ["N", 0.1667, 0.1667, 0.242], ["N", 0.3333, 0.5, 0.242], ["N", 0.5, 0.8333, 0.242], ["N", 0.5, 0.3333, 0.242], ["N", 0.6667, 0.6667, 0.242], ["N", 0.8333, 1.0, 0.242], ["N", 0.6667, 0.1667, 0.242], ["N", 0.8333, 0.5, 0.242], ["N", 0.0, 0.8333, 0.242], ["N", 1.0, 0.3333, 0.242], ["H", 0.3333, 1.0, 0.2644], ["H", 0.1667, 0.1667, 0.2644], ["H", 0.3333, 0.5, 0.2644], ["H", 0.5, 0.8333, 0.2644], ["H", 0.6667, 0.6667, 0.2644], ["H", 0.6667, 0.1667, 0.2644], ["H", 0.8333, 0.5, 0.2644], ["H", 0.0, 0.8333, 0.2644], ["H", 1.0, 0.3333, 0.2644], ["O", 0.8885, 0.532, 0.7104], ["O", 0.9843, 0.4784, 0.7533], ["O", 0.7189, 0.3517, 0.9609], ["O", 0.529, 0.6058, 0.7569], ["O", 0.2835, 0.4727, 0.9169], ["O", 0.2287, 0.9172, 0.8038], ["Ti", 0.3796, 0.3797, 0.7901], ["Ti", 0.6182, 0.8822, 0.8772], ["O", 0.6298, 0.6221, 0.9123], ["Al", 0.1141, 0.2706, 0.7404], ["Al", 0.3173, 0.0746, 0.8234], ["O", 0.1518, 0.1359, 0.7436], ["Al", 0.7093, 0.7127, 0.7503], ["O", 0.6288, 0.986, 0.8469], ["O", 0.6377, 0.0478, 0.7819], ["N", 0.0022, 0.549, 0.6579], ["Ti", 0.1782, 0.3331, 0.8868], ["O", 0.6581, 0.1817, 0.9047], ["O", 0.5621, 0.4563, 0.7039], ["O", 0.3127, 0.1738, 0.9583], ["Al", 0.3139, 0.1552, 0.7379], ["N", 0.8474, 0.4948, 0.8041], ["O", 0.53, 0.3243, 0.9103], ["Al", 0.486, 0.31, 0.6753], ["N", 0.8392, 0.1837, 0.6588], ["O", 0.5983, 0.9208, 0.7105], ["N", 0.6217, 0.7257, 0.8599], ["O", 0.9479, 0.2087, 0.7649], ["N", 0.3883, 0.429, 0.8716], ["Ti", 0.8376, 0.0598, 0.7857], ["N", 0.1579, 0.8357, 0.957], ["Ti", 0.9138, 0.3805, 0.7892], ["O", 0.3243, 0.9923, 0.912], ["O", 0.6721, 0.1816, 0.7177], ["O", 0.32, 0.853, 0.6952], ["Al", 0.1748, 0.6937, 0.6724], ["O", 0.17, 0.0257, 0.8494], ["Ti", 0.6319, 0.6461, 0.6771], ["O", 0.2698, 0.2318, 0.9094], ["N", 0.8147, 0.6801, 0.6606], ["O", 0.6168, 0.7869, 0.6563], ["Ti", 0.1459, 0.1929, 0.9425], ["O", 0.8355, 0.3722, 0.8595], ["Al", 0.8379, 0.5236, 0.6724], ["Al", 0.2665, 0.5018, 0.6836], ["O", 0.1582, 0.3489, 0.6585], ["O", 0.0778, 0.4276, 0.8776], ["N", 0.7053, 0.5127, 0.8673], ["Al", 0.9269, 0.6069, 0.7467], ["O", 0.2843, 0.7161, 0.7781], ["Ti", 0.986, 0.1865, 0.6767], ["N", 0.6699, 0.3367, 0.6618], ["Al", 0.003, 0.4571, 0.7138], ["O", 0.8888, 0.7533, 0.8446], ["Al", 0.9724, 0.3276, 0.8454], ["Al", 0.7495, 0.9221, 0.7206], ["O", 0.7649, 0.8966, 0.7595], ["Al", 0.676, 0.6495, 0.9494], ["Ti", 0.7163, 0.3659, 0.8902], ["Ti", 0.2415, 0.8524, 0.7697], ["O", 0.6579, 0.2986, 0.7692], ["O", 0.2602, 0.3781, 0.7126], ["Al", 0.0524, 0.5639, 0.8909], ["O", 0.4828, 0.9863, 0.9575], ["Al", 0.3789, 0.1643, 0.9224], ["O", 0.7786, 0.0948, 0.9581], ["Ti", 0.2353, 0.5439, 0.793], ["O", 0.1975, 0.8497, 0.6523], ["Al", 0.1957, 0.5316, 0.9433], ["Ti", 0.6747, 0.1707, 0.6766], ["Ti", 0.0488, 0.8371, 0.8665], ["Ti", 0.2982, 0.8411, 0.935], ["Al", 0.998, 0.8297, 0.9412], ["N", 0.8474, 0.6601, 0.9579], ["O", 0.1842, 0.6534, 0.9163], ["O", 0.7738, 0.6016, 0.7609], ["Ti", 0.4507, 0.4508, 0.9099], ["O", 0.9083, 0.0304, 0.7037], ["O", 0.074, 0.7679, 0.7527], ["N", 0.0535, 0.6709, 0.8609], ["N", 0.0669, 0.4488, 0.8132], ["Ti", 0.9354, 0.8802, 0.6841], ["O", 0.3145, 0.6641, 0.6562], ["Al", 0.6832, 0.455, 0.786], ["N", 0.7493, 0.7586, 0.7105], ["O", 0.7538, 0.9747, 0.9074], ["Ti", 0.4439, 0.4863, 0.7262], ["N", 0.532, 0.009, 0.658], ["O", 0.4473, 0.6169, 0.697], ["O", 0.4991, 0.4672, 0.6544], ["O", 0.4202, 0.3267, 0.7544], ["O", 0.8248, 0.2094, 0.817], ["O", 0.3797, 0.0428, 0.7541], ["O", 0.102, 0.9227, 0.6954], ["O", 0.2696, 0.2038, 0.8095], ["Ti", 0.5092, 0.5427, 0.8423], ["O", 0.4967, 0.8819, 0.9055], ["Al", 0.8305, 0.9798, 0.9422], ["O", 0.2281, 0.4086, 0.768], ["Ti", 0.6235, 0.0401, 0.9279], ["N", 1.0, 0.0008, 0.9554], ["O", 0.9899, 0.0237, 0.6548], ["O", 0.3247, 0.6823, 0.9614], ["O", 0.0231, 0.4996, 0.9609], ["O", 0.0426, 0.209, 0.9132], ["Al", 0.1034, 0.1213, 0.8292], ["Al", 0.6299, 0.1008, 0.8203], ["Al", 0.8674, 0.5009, 0.9492], ["O", 0.1717, 0.5738, 0.7021], ["O", 0.3885, 0.1599, 0.7034], ["O", 0.5137, 0.5097, 0.9599], ["O", 0.3514, 0.1556, 0.6536], ["O", 0.7028, 0.8178, 0.9597], ["N", 0.5486, 0.4536, 0.8094], ["N", 0.9469, 0.8141, 0.901], ["Al", 0.2823, 0.9962, 0.6791], ["O", 0.9478, 0.0318, 0.8093], ["O", 0.4933, 0.1319, 0.8259], ["Ti", 0.4751, 0.8441, 0.681], ["O", 0.1622, 0.348, 0.9629], ["Ti", 0.8747, 0.5636, 0.8422], ["Ti", 0.7599, 0.6954, 0.8795], ["Ti", 0.5824, 0.132, 0.7526], ["O", 0.0021, 0.296, 0.7114], ["O", 0.0737, 0.2361, 0.8505], ["O", 0.3659, 0.5296, 0.8159], ["O", 0.8827, 0.4866, 0.9107]]}, "definitions": "The barrier for holes is the channel's valence edge less the insulator's, and that for electrons is the insulator's conduction edge less the channel's. By our own rule, the glass's valence edge passes over one filled level for every 20 anions, which in oxides usually puts it 0.2 to 0.7 eV under the highest, and with nitrogen can put it further. Its conduction edge passes over up to as many empty levels that are spread over fewer than ten atoms.", "run_times": ["r²SCAN and HSE06 on the channel's crystal (4 atoms): 11 s on 16 vCPUs (Intel Xeon).", "melt, quench and vibrations of the glass with PET-MAD, 6 runs (114 atoms): 3,258 to 14,313 s each on 4 vCPUs (AMD EPYC).", "r²SCAN relaxation of the glass in the DFT code, 6 runs (114 atoms): 210 to 437 s each on 16 vCPUs (AMD EPYC, Intel Xeon).", "levels of the glass in the DFT code, once with HSE06 and twice with dielectric-dependent PBE0, 6 runs (114 atoms): 281 to 452 s each on 16 vCPUs (AMD EPYC, Intel Xeon).", "melt and quench of the insulator on the channel with PET-MAD, 10 runs (295 atoms): 728 to 14,176 s each on 16 vCPUs (AMD EPYC, Intel Xeon).", "r²SCAN relaxation of the stack in the DFT code, 10 runs (385 atoms): 306 to 834 s each on 16 vCPUs (AMD EPYC, Intel Xeon)."]}